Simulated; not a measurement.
{"formula": "Na2SO4", "space_group": "Cmcm", "property": "Seebeck coefficient against doping and temperature", "of": {"carriers": "electrons"}, "method": {"name": "Boltzmann equation at a constant relaxation time, on HSE06's bands with spin–orbit coupling, as our own script fitted them to its levels and r²SCAN's", "program": "The DFT code and BoltzTraP2 26.3.1", "known_error": "In our only tests with gaps over 1 eV in r²SCAN, on three oxides and TiCoSb, whose gaps reach 2.2 eV, it fell short of all 14 measured coefficients, typically by a third."}, "notes": ["BoltzTraP2 interpolated the bands from 114 k-points that symmetry leaves distinct, and misses further points near the edges by about 2 meV.", "Each mass is that of one parabolic band with as many electrons and the same conductivity or Seebeck coefficient.", "The values without an axis are for grains of all orientations side by side.", "While one sign of carrier conducts, the coefficient depends on how the relaxation time changes with energy, and not on its length. The second set of values has scattering in proportion to the density of states, which in doped crystals missed measurements by more, nearly always falling short, and sometimes had the wrong sign.", "The highest power factor is sought among the dopings of 10¹⁷ to 10²¹ per cm³ that give the coefficient the carriers' own sign, and leave the Fermi level within 0.5 eV of the gap.", "Doping only moves the Fermi level in the static crystal's bands, which is crude at 10²¹ per cm³. Phonon drag and polarons are left out, and whether the crystal can be so doped or so heated isn't calculated.", "The remaining notes are on the crystal's structure and ground state.", "The gap in r²SCAN is typically 20 to 30% too narrow, by our tests."], "caution": "Some of these results are doubtful; see the notes after them.", "values": {"net_doping_per_cm3": [1e+18, 1e+19, 1e+20, 1e+21], "seebeck_coefficient_microvolt_per_K": {"300 K": [-410, -218, -71, null], "600 K": [-499, -304, -128, null], "900 K": [-553, -356, -171, null]}, "seebeck_coefficient_with_scattering_by_density_of_states_microvolt_per_K": {"300 K": [-361, -176, -47, null], "600 K": [-452, -258, -93, null], "900 K": [-504, -308, -129, null]}, "seebeck_coefficient_by_axis_microvolt_per_K": {"a": {"300 K": [-409, -218, -71, null], "600 K": [-499, -303, -128, null], "900 K": [-552, -355, -170, null]}, "b": {"300 K": [-410, -218, -71, null], "600 K": [-499, -304, -128, null], "900 K": [-552, -356, -170, null]}, "c": {"300 K": [-410, -218, -71, null], "600 K": [-500, -304, -128, null], "900 K": [-553, -356, -171, null]}}, "conductivity_over_relaxation_time_1e18_per_ohm_m_s": {"300 K": [0.053, 0.53, 5.2, null], "600 K": [0.052, 0.52, 5.1, null], "900 K": [0.052, 0.51, 5.1, null]}, "conductivity_over_relaxation_time_by_axis_1e18_per_ohm_m_s": {"a": {"300 K": [0.053, 0.52, 5.1, null], "600 K": [0.052, 0.51, 5.0, null], "900 K": [0.05, 0.5, 5.0, null]}, "b": {"300 K": [0.054, 0.54, 5.3, null], "600 K": [0.053, 0.53, 5.2, null], "900 K": [0.052, 0.52, 5.1, null]}, "c": {"300 K": [0.054, 0.54, 5.2, null], "600 K": [0.053, 0.53, 5.2, null], "900 K": [0.052, 0.52, 5.1, null]}}, "fermi_level_above_the_conduction_band_bottom_eV": {"300 K": [-0.06, 0.01, 0.14, null], "600 K": [-0.17, -0.04, 0.13, null], "900 K": [-0.3, -0.12, 0.1, null]}, "conductivity_mass_in_electron_masses": {"300 K": [0.53, 0.53, 0.54, null], "600 K": [0.54, 0.54, 0.55, null], "900 K": [0.55, 0.55, 0.56, null]}, "seebeck_mass_in_electron_masses": {"300 K": [0.52, 0.52, 0.53, null], "600 K": [0.52, 0.52, 0.53, null], "900 K": [0.53, 0.53, 0.53, null]}, "highest_power_factor_over_relaxation_time_1e10_W_per_m_K2_s": {"300 K": 3.0, "600 K": 8.4, "900 K": 15}, "doping_at_that_power_factor_per_cm3": {"300 K": 3e+19, "600 K": 1e+20, "900 K": 2e+20}, "seebeck_coefficient_at_that_power_factor_microvolt_per_K": {"300 K": -129, "600 K": -130, "900 K": -134}, "gap_of_these_bands_eV": 7.1}, "structure": {"cell": {"a": 5.599, "b": 8.876, "c": 6.934}, "sites": [["Na", "4a", 0, 0, 0], ["Na", "4c", 0, 0.3112, 0.25], ["S", "4c", 0, 0.65, 0.25], ["O", "8f", 0, 0.2541, 0.5767], ["O", "8g", 0.216, 0.5517, 0.25]], "relaxed_in": "r²SCAN", "starting_structure": "a measured one from the Crystallography Open Database"}, "ground_state": {"method": "r²SCAN", "program": "dft", "energy_above_hull_meV_per_atom": 0, "magnetic_order": "none"}, "notes_on_the_results": {"notes": ["The bands are r²SCAN's, corrected by a fit to HSE06's own levels at 47 k-points. Near the edges the fit misses a point that is left out of it by about 2 meV, on average.", "The bands have a gap of 7.10 eV, against a gap of 5.97 eV in r²SCAN with spin–orbit coupling.", "Within 0.3 eV of their bottom, the conduction bands have minima at Γ (one valley).", "A null Seebeck coefficient at one doping is where the Fermi level would lie over 0.5 eV beyond the gap, which wasn't calculated."]}, "run_times": {"this_property": ["r²SCAN+SOC single point with band energies, 5 runs (14 atoms, 60 k-points): from 7 s (bands at 4 k-points) to 30 s (bands at 73 k-points) on 16 vCPUs (Intel Xeon), summing to 72 s.", "Gaussian-process model of a hybrid's correction to the bands, 3 runs: 2 s each on 4 vCPUs (AMD EPYC), summing to 6 s.", "HSE06+SOC single point with band energies, 2 runs (14 atoms, 24 k-points, light settings): 83 s (bands at 16 k-points) and 94 s (bands at 21 k-points) on 16 vCPUs (Intel Xeon).", "BoltzTraP2, band interpolation and Boltzmann transport (14 atoms, 7 bands, 114 irreducible k-points): 5 s on 4 vCPUs (AMD EPYC).", "BoltzTraP2, band interpolation and search for valleys (14 atoms, 7 bands, 114 irreducible k-points): 3 s on 4 vCPUs (AMD EPYC).", "Together these used 67 vCPU-minutes."]}}